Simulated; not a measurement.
{"formula": "TiCu2", "space_group": "Cmcm", "property": "phonon spectrum", "method": {"name": "harmonic phonons by finite displacements in r²SCAN", "program": "The DFT code for the forces and phonopy 4.13 for the interpolation, with our own scripts for the force constants and sums", "known_error": "In our tests on crystals that r²SCAN makes magnetic metals, the highest optical frequency at Γ, without any longitudinal shift, was typically 4% from the measured one and at worst 19% (12 crystals), but it gave a stable ferromagnet (hcp Co) a large imaginary mode in two programs."}, "notes": ["The force constants are from frozen waves at 6 distinct wavevectors, on a superlattice that is at least 8 Å across.", "The electrons are smeared by 0.15 eV, which weakens any anomaly that comes from the Fermi surface.", "On a superlattice under 10 Å across the displacements may be off by 5% or more, since it has few of the long waves on which they rest.", "The sums over the modes are given whether or not the crystal survives to each temperature, and leave out anharmonicity, thermal expansion, the electrons' part and the spins' part.", "The k-points can move a metal's low modes far: in our tests a denser mesh raised one by half in one metal, and made a large imaginary one real in another.", "The spectrum is that of this magnetic state, and weak moments that the real metal lacks could hide an instability.", "An instability that the Fermi surface causes between the calculated wavevectors could be missed, as could a weak one to a uniform strain.", "The Debye temperature is that of a Debye spectrum with the same mean frequency, and can lie far from the usual one, which rests on the sound waves.", "The dispersion's lines are in the reciprocal axes of the conventional cell, and run from Γ up to the wave that doubles the primitive cell. A point with * is interpolated, which is least sure for the lowest branches, and can make a real mode imaginary. On a superlattice under 10 Å across, a low mode with * can be off by half or more, as one was in our test of HfVGe.", "Wavevectors q are in the reciprocal axes of the conventional cell.", "The remaining notes are on the crystal's structure and ground state.", "r²SCAN can give a metal moments that are too large, or that the real one lacks, and can choose the wrong order."], "structure": {"cell": {"a": 7.958, "b": 4.523, "c": 4.374}, "sites": [["Ti", "4c", 0, 0.2044, 0.25], ["Cu", "8g", 0.1733, 0.6871, 0.25]], "relaxed_in": "r²SCAN", "starting_structure": "a calculated one from the Materials Project"}, "values": {"has_imaginary_modes": false, "highest_frequency_cm-1": 284, "optical_frequencies_at_gamma_cm-1": [92, 134, 134, 158, 183, 187, 193, 199, 203, 223, 236, 249, 259, 273, 276], "frequencies_at_zone_boundary_cm-1": {"q = (0, 0, 1/2)": [67, 67, 96, 96, 131, 131, 154, 154, 187, 187, 203, 203, 240, 240, 265, 265, 266, 266], "q = (1, 0, 0)": [74, 111, 121, 128, 131, 138, 153, 160, 173, 184, 191, 207, 230, 244, 246, 250, 264, 275], "q = (1/2, 1/2, 0)": [77, 93, 122, 124, 134, 149, 162, 168, 172, 187, 190, 195, 235, 243, 243, 264, 271, 280], "q = (1/2, 1/2, 1/2)": [125, 125, 137, 137, 140, 140, 160, 160, 165, 165, 186, 186, 208, 208, 268, 268, 284, 284], "q = (1, 0, 1/2)": [132, 132, 138, 138, 149, 149, 156, 156, 166, 166, 177, 177, 240, 240, 264, 264, 271, 271]}, "dispersion_cm-1": {"(ζ, 0, 0)": {"ζ = 0": [0, 0, 0, 92, 134, 134, 158, 183, 187, 193, 199, 203, 223, 236, 249, 259, 273, 276], "ζ = 1/4*": [33, 34, 58, 100, 121, 140, 170, 177, 182, 190, 194, 202, 225, 237, 250, 262, 273, 273], "ζ = 1/2*": [65, 66, 100, 104, 122, 149, 165, 168, 181, 184, 186, 198, 227, 240, 250, 265, 268, 271], "ζ = 3/4*": [82, 93, 97, 128, 141, 149, 153, 159, 173, 180, 194, 200, 229, 242, 248, 255, 267, 273], "ζ = 1": [74, 111, 121, 128, 131, 138, 153, 160, 173, 184, 191, 207, 230, 244, 246, 250, 264, 275]}, "(0, ζ, 0)": {"ζ = 0": [0, 0, 0, 92, 134, 134, 158, 183, 187, 193, 199, 203, 223, 236, 249, 259, 273, 276], "ζ = 1/4*": [28, 57, 104, 123, 133, 149, 154, 167, 176, 179, 191, 191, 231, 244, 258, 258, 273, 277], "ζ = 1/2*": [50, 101, 127, 131, 142, 145, 157, 168, 168, 177, 188, 199, 239, 244, 252, 264, 265, 277], "ζ = 3/4*": [66, 110, 113, 129, 130, 140, 151, 156, 186, 190, 201, 205, 235, 235, 255, 255, 266, 269], "ζ = 1": [74, 111, 121, 128, 131, 138, 153, 160, 173, 184, 191, 207, 230, 244, 246, 250, 264, 275]}, "(0, 0, ζ)": {"ζ = 0": [0, 0, 0, 92, 134, 134, 158, 183, 187, 193, 199, 203, 223, 236, 249, 259, 273, 276], "ζ = 1/8*": [20, 28, 54, 93, 129, 137, 149, 183, 188, 191, 194, 204, 231, 236, 251, 259, 273, 275], "ζ = 1/4*": [38, 54, 81, 113, 122, 135, 141, 169, 174, 197, 200, 205, 237, 240, 255, 259, 272, 272], "ζ = 3/8*": [55, 77, 77, 111, 128, 139, 146, 164, 164, 200, 201, 205, 238, 243, 261, 261, 269, 270], "ζ = 1/2": [67, 67, 96, 96, 131, 131, 154, 154, 187, 187, 203, 203, 240, 240, 265, 265, 266, 266]}}, "density_of_states": {"bin_width_cm-1": 20, "percent_of_modes": [0, 0, 1, 2, 4, 7, 11, 13, 13, 14, 3, 6, 6, 17, 1]}, "mean_frequency_cm-1": 183, "mean_frequency_by_element_cm-1": {"Ti": 222, "Cu": 164}, "debye_temperature_of_the_mean_frequency_K": 351, "widest_gap_cm-1": 0, "zero_point_energy_meV_per_atom": 34.0, "vibrational_free_energy_meV_per_atom": {"50 K": 34, "100 K": 31, "200 K": 15, "298 K": -12, "600 K": -136, "1000 K": -360}, "vibrational_entropy_J_per_K_mol_atoms": {"50 K": 2.0, "100 K": 8.7, "200 K": 21.5, "298 K": 30.5, "600 K": 47.3, "1000 K": 59.9}, "isochoric_heat_capacity_J_per_K_mol_atoms": {"50 K": 5.3, "100 K": 14.6, "200 K": 21.4, "298 K": 23.2, "600 K": 24.5, "1000 K": 24.8}, "isochoric_specific_heat_at_298_K_J_per_g_K": 0.399, "mean_on_site_force_constant_N_per_m": {"Ti": 149, "Cu": 109}, "rms_displacement_along_one_axis_at_298_K_Å": {"Ti": 0.074, "Cu": 0.08}, "rms_displacement_along_one_axis_at_0_K_Å": {"Ti": 0.043, "Cu": 0.043}, "rms_displacement_by_axis_at_298_K_Å": {"Ti": {"a": 0.071, "b": 0.074, "c": 0.078}, "Cu": {"a": 0.076, "b": 0.08, "c": 0.084}}}, "ground_state": {"method": "r²SCAN", "program": "dft", "energy_above_hull_meV_per_atom": 0, "magnetic_order": "antiferromagnetic"}, "notes_on_the_results": {"notes": ["The zone's boundary is listed only where a wave doubles the cell. The softest mode there has 78% of its kinetic energy on Cu and 22% on Ti, and moves the atoms mostly along b. Cu moves furthest.", "The spectrum has no gap wider than 6 cm⁻¹.", "The forces are those of its calculated antiferromagnetic order at 0 K."]}, "run_times": {"this_property": ["r²SCAN single point, 27 runs (spin-polarised): from 24 s (12 atoms, 576 k-points) to 2.6 min (24 atoms, 288 k-points) on 16 vCPUs (AMD EPYC), summing to 49 min.", "phonopy, phonon spectrum and thermal properties from given force constants (6 atoms): 2 s on 4 vCPUs (AMD EPYC).", "phonopy, phonon density of states from given force constants (6 atoms): 2 s on 4 vCPUs (AMD EPYC).", "phonopy, phonon dispersion from given force constants (6 atoms): 2 s on 4 vCPUs (AMD EPYC).", "Together these used 13 vCPU-hours."]}}